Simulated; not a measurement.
{"formula": "Na3WN3", "space_group": "Cc", "property": "band gap", "method": {"name": "HSE06, without phonons or spin–orbit coupling, but for the values that name the coupling", "program": "dft", "known_error": "In our tests on 150 semiconductors to which it gave 1 to 4 eV, HSE06 missed the measured gap by 0.3 eV on average, and was up to about 1 eV too narrow in ionic ones."}, "notes": ["The change that spin–orbit coupling makes to the gap is from HSE06 made self-consistent with it."], "structure": {"cell": {"a": 13.655, "b": 11.001, "c": 6.361, "beta": 117.06}, "sites": [["Na", "4a", 0, 0.0219, 0], ["Na", "4a", 0.0185, 0.4859, 0.4373], ["Na", "4a", 0.1322, 0.2894, 0.8983], ["Na", "4a", 0.2524, 0.0359, 0.9682], ["Na", "4a", 0.2607, 0.4822, 0.6758], ["Na", "4a", 0.3719, 0.2354, 0.3972], ["W", "4a", 0.1368, 0.2375, 0.3721], ["W", "4a", 0.3891, 0.2598, 0.9407], ["N", "4a", 0.1416, 0.392, 0.2753], ["N", "4a", 0.1748, 0.1337, 0.1984], ["N", "4a", 0.2423, 0.2225, 0.6985], ["N", "4a", 0.3806, 0.3892, 0.1085], ["N", "4a", 0.4372, 0.1301, 0.138], ["N", "4a", 0.4879, 0.3026, 0.8121]], "relaxed_in": "r²SCAN", "starting_structure": "a measured one from the Crystallography Open Database"}, "values": {"band_gap_eV": 2.85, "gap_type": "direct", "valence_top_at": "Γ", "conduction_bottom_at": "Γ", "least_direct_gap_eV": 2.85, "band_gap_with_spin_orbit_eV": 2.83, "least_direct_gap_with_spin_orbit_eV": 2.83}, "ground_state": {"method": "r²SCAN", "program": "dft", "energy_above_hull_meV_per_atom": 0, "band_gap_eV": 2.18, "band_gap_with_spin_orbit_eV": 2.15, "magnetic_order": "none"}, "run_times": {"this_property": ["HSE06 single point with band energies (28 atoms, 24 k-points, bands at 3 k-points): 70 s on 16 vCPUs (AMD EPYC).", "HSE06 single point (28 atoms, 12 k-points): 24 s on 16 vCPUs (AMD EPYC).", "HSE06+SOC single point (28 atoms, 12 k-points): 2.4 min on 16 vCPUs (AMD EPYC).", "Together these used 63 vCPU-minutes."]}}